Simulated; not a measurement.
{"formula": "LuNiSb", "space_group": "F-43m", "property": "electronic permittivity and Born charges", "method": {"name": "HSE06 perturbation theory, with the ions held, on the structure from r²SCAN", "program": "dft", "known_error": "In our tests of HSE06 on 19 crystals without moments, the electronic permittivity was typically 2% from the measured one, and at worst 35% too low."}, "notes": ["The indices and the reflectance, at normal incidence, hold well below the gap and above the vibrations, and the polarisability is by Clausius and Mossotti's relation.", "The structure's stability wasn't tested in HSE06.", "The values leave out spin–orbit coupling."], "caution": "Some of these results are doubtful; see the notes after them.", "structure": {"cell": {"a": 6.225}, "sites": [["Lu", "4a", 0, 0, 0], ["Ni", "4c", 0.25, 0.25, 0.25], ["Sb", "4b", 0.5, 0.5, 0.5]], "relaxed_in": "r²SCAN", "starting_structure": "a measured one from the Crystallography Open Database"}, "values": {"electronic_permittivity": 15.1, "refractive_index": 3.89, "principal_refractive_indices": [3.887, 3.887, 3.887], "birefringence": 0.0, "reflectance_below_the_gap": 0.349, "electronic_polarisability_Å3_per_formula_unit": 11.9, "electronic_permittivity_tensor": [[15.1, 0, 0], [0, 15.1, 0], [0, 0, 15.1]], "born_charges_e": [{"site": "Lu", "mean": 2.37}, {"site": "Ni", "mean": -2.09}, {"site": "Sb", "mean": -0.28}]}, "ground_state": {"method": "r²SCAN", "program": "dft", "energy_above_hull_meV_per_atom": 0, "magnetic_order": "none"}, "notes_on_the_results": {"notes": ["Where the gap without exact exchange is narrow or closed, as it is here, HSE06's electronic permittivity can be far off.", "The remaining notes are on the crystal's structure and ground state.", "Without spin–orbit coupling, a narrow gap in r²SCAN of a compound of Sb, Te, Hg or Tl can be too wide as well as too narrow."]}, "run_times": {"this_property": ["HSE06 single point (3 atoms, 5×5×5 k-mesh): 10 s on 16 vCPUs (AMD EPYC).", "HSE06 DFPT permittivity and Born charges with their ground state (3 atoms, 5×5×5 k-mesh, 8×8×8 non-uniform k-mesh for the field's response in a reduced basis, 3×3×3 k-mesh for the exact exchange in that response): 1.8 min on 16 vCPUs (AMD EPYC).", "Together these used 31 vCPU-minutes."]}}